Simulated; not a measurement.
{"formula": "CuGaSe2", "space_group": "I-42d", "property": "the elastic constants, and the bulk, shear and Young's moduli", "method": {"name": "small strains, starting from the crystal as relaxed in BLYP", "program": "our DFT code", "run_in": "BLYP", "as_run": ["Our DFT code strained the relaxed crystal, in BLYP."], "in_general": "The cell is strained slightly along each independent direction, its atoms are relaxed, and the elastic constants are read from the stresses, in the ground state's own method and magnetic order. The moduli are Hill's means for a dense polycrystal at 0 K. They say how a perfect crystal gives at first, and nothing of when it yields or breaks. Our DFT code, VASP or ABINIT gives the forces and stresses, and our own scripts fit the constants to them. Outside our DFT code they also relax the atoms, and they correct VASP's stress for its cutoff."}, "notes": ["Our DFT code strained the relaxed crystal, in BLYP."], "values": {"bulk_modulus_in_GPa": 49, "shear_modulus_in_GPa": 27, "Young's_modulus_in_GPa": 69}, "structure": {"cell": {"a": 5.797, "c": 11.508}, "sites": [["Cu", "4a", 0, 0, 0], ["Ga", "4b", 0, 0, 0.5], ["Se", "8d", 0.2454, 0.25, 0.125]], "relaxed_in": "BLYP", "starting_structure": "a measured one from the Crystallography Open Database"}, "notes_on_the_results": {"notes": ["Elastic constants in GPa (atoms relaxed under strains of about 2%, x along a and y in the plane of a and b): C₁₁ = 72.6, C₁₂ = 37.4, C₁₃ = 37.5, C₃₃ = 72.1, C₄₄ = 36.5, C₆₆ = 36.5.", "A polycrystal, by Hill's mean: bulk modulus 49.1 GPa, shear modulus 27.2 GPa, Young's modulus 68.8 GPa, Poisson's ratio 0.27."]}, "run_times": {"this_calculation": ["Our DFT code, BLYP relaxation in a fixed cell for the elastic constants, 4 runs (8 atoms, 12×12×12 k-mesh, 5 steps): 70 s to 3.9 min each on 16 vCPUs, summing to 8.6 min."]}}